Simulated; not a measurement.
{"formula": "Nb4InB2As", "space_group": "P-6m2", "property": "electric field gradients and quadrupole couplings", "method": {"name": "r²SCAN", "program": "dft", "known_error": "In our tests on 74 crystals, 83 quadrupole couplings of various elements lay typically 10% from the measured ones, and within 25% four times in five, though small ones can be far off."}, "notes": ["The gradients are for atoms at rest. Vzz is the tensor's principal value of largest size. A coupling is the size of eQVzz/h, for the isotope's tabulated quadrupole moment Q (Stone, IAEA, INDC(NDS)-0833, 2021). A site's number counts its element's sites in the structure's order.", "Spin–orbit coupling is left out, which can move the gradients at and beside In. In our tests it moved some heavy elements' by next to nothing, and Bi's in Bi₂Se₃ by over half.", "At Nb1, Nb2, In and B, a coarser mesh of k-points may change the gradient by up to a quarter, or by 0.04 × 10²¹ V/m² where it is small."], "caution": "Some of these results are doubtful; see the notes after them.", "values": {"sites": {"Nb1": {"Vzz_1e21_V_per_m2": -0.85, "asymmetry": 0.0, "isotope": "93Nb", "quadrupole_coupling_size_MHz": 6.55, "highest_NQR_line_MHz": 1.09}, "Nb2": {"Vzz_1e21_V_per_m2": 3.77, "asymmetry": 0.0, "isotope": "93Nb", "quadrupole_coupling_size_MHz": 29.2, "highest_NQR_line_MHz": 4.86}, "In": {"Vzz_1e21_V_per_m2": -21.3, "asymmetry": 0.0, "isotope": "115In", "quadrupole_coupling_size_MHz": 397, "highest_NQR_line_MHz": 66.2}, "B": {"Vzz_1e21_V_per_m2": 0.04}, "As": {"Vzz_1e21_V_per_m2": -3.54, "asymmetry": 0.0, "Vzz_axis": "along c", "isotope": "75As", "quadrupole_coupling_size_MHz": 26.7, "highest_NQR_line_MHz": 13.3}}}, "structure": {"cell": {"a": 3.322, "c": 13.194}, "sites": [["Nb", "2g", 0, 0, 0.3632], ["Nb", "2h", "1/3", "2/3", 0.1786], ["In", "1a", 0, 0, 0], ["B", "2i", "2/3", "1/3", 0.2679], ["As", "1d", "1/3", "2/3", 0.5]], "relaxed_in": "r²SCAN", "starting_structure": "a calculated one from the Open Quantum Materials Database"}, "ground_state": {"method": "r²SCAN", "program": "dft", "energy_above_hull_meV_per_atom": 54, "magnetic_order": "none"}, "notes_on_the_results": {"notes": ["By Löwdin's projections, As's p orbital along the axis of Vzz holds 1.25 electrons, and the two across it 1.19 each on average. These counts move charge from anions to cations, so they compare only between sites with like neighbours, and to about 0.03 electron. In our tests an imbalance of under 0.2 electron followed the gradient poorly.", "At B the asymmetry comes out as 0.00, and 11B's coupling and highest NQR line as 0.036 and 0.018 MHz. Only Vzz is given as a value, and it shows only that the gradient is near zero, since in a metal so small a one may be mostly the k-mesh's noise."]}, "run_times": {"this_property": ["r²SCAN single point with electric field gradients (8 atoms, 4,375 k-points): 17 s on 16 vCPUs (AMD EPYC).", "r²SCAN single point with electric field gradients (8 atoms, 1,805 k-points): 16 s on 4 vCPUs (AMD EPYC).", "r²SCAN single point (8 atoms, 900 k-points): 15 s on 4 vCPUs (AMD EPYC).", "Together these used 6.6 vCPU-minutes."]}}